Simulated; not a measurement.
{"formula": "Ti6Co16Si7", "space_group": "Fm-3m", "property": "magnetic ground state among collinear orders", "method": {"name": "r²SCAN", "program": "dft", "known_error": "On metals of V to Ni other than oxides and halides in our tests, it told rightly whether a magnet has a net moment or is an antiferromagnet in 82 of 96, made strong magnets' net moments 14% too large on average, and gave moments to 13 of 22 that have no magnetic order. Its competing phases and elements may have used one too. Put on one zero, their energies agreed within 0.13 meV per atom in nine of ten, but about one magnetic run in fifty ended in another state."}, "notes": ["The moments are spins alone, and a site's is that within a sphere whose radius is about 0.4 of its atom's shortest bond.", "A label such as Co1 counts that element's sites, in the structure's order.", "r²SCAN puts the magnetic metals Cr, Fe and Co too low in energy beside many of their compounds, so one that has been made can seem unstable, most of all where that element is among its competing phases.", "r²SCAN can give a metal moments that are too large, or that the real one lacks, and can choose the wrong order."], "caution": "Some of these results are doubtful; see the notes after them.", "structure": {"cell": {"a": 11.077}, "sites": [["Ti", "24e", 0.2938, 0, 0], ["Co", "32f", 0.1188, 0.1188, 0.1188], ["Co", "32f", 0.3292, 0.3292, 0.3292], ["Si", "4a", 0, 0, 0], ["Si", "24d", 0, 0.25, 0.25]], "relaxed_in": "r²SCAN", "starting_structure": "a calculated one from the Materials Project"}, "values": {"magnetic_order": "antiferromagnetic", "kind_of_order_is_decided_in_this_method": true, "net_moment_μB_per_formula_unit": 0.0, "site_moments_μB": {"Co1": [0.74, -0.74], "Co2": [1.14, -1.14]}, "list_of_orders": [{"order": "the ground state's order (spins opposed in none of the Co1–Co2 pairs at 2.46 Å and all of the Co1–Co1 pairs at 2.63 Å)", "energy_meV_per_magnetic_atom": -22}, {"order": "spins opposed in none of the Co1–Co2 pairs at 2.46 Å and 2/3 of the Co1–Co1 pairs at 2.63 Å", "energy_meV_per_magnetic_atom": -11.6}, {"order": "spins opposed in none of the Co1–Co2 pairs at 2.46 Å and 1/3 of the Co1–Co1 pairs at 2.63 Å", "energy_meV_per_magnetic_atom": -3.7}, {"order": "parallel spins (0.7 μB on Co)", "energy_meV_per_magnetic_atom": 0}]}, "ground_state": {"method": "r²SCAN", "program": "dft", "energy_above_hull_meV_per_atom": 69}, "notes_on_the_results": {"notes": ["By their coarse meshes of k-points, the list's energies can be several meV off.", "Spins are parallel out to 2.48 Å, and opposed in all of the Co1–Co1 pairs at 2.63 Å and in none at 3.72 Å.", "This is the lowest state found from 64 collinear starts. The list's distances and energies, per Co, are from rougher runs with fewer k-points, on the structure relaxed from parallel spins. With the two compared states relaxed and with the full k-points, this state lies 23 meV per Co below parallel spins. The list leaves out further states, from +13.7 up."]}}